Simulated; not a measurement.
{"material": "amorphous SiO₂/largely crystalline HfO₂ with an oxide layer of 75% Be and 25% Sr", "family": "dipole layers between amorphous silica and largely crystalline hafnia", "design": {"dopant": "Be", "codopant": "Sr", "share": 25}, "added_cations_1e14_per_cm2": {"Be": 5.44, "Sr": 1.81}, "method": "Learned potentials made this structure. NEP89 quenched the two films, and PET-MAD relaxed them, and then, with every mass set to 25 u, melted the middle of the stack at 5000 K, held it at 3200 K for 4.5 ps, cooled it to 1400 K in 9 ps and then to 100 K, and relaxed it. r²SCAN at 500 eV (PAW, Γ point, dipole correction) then relaxed it for up to 12 steps, towards 0.12 eV/Å. Atoms tagged 0 stayed where the potentials put them, and those tagged 2 moved as one body. The undoped stacks' and crystalline oxides' values were calculated beforehand in the DFT code, with the same PAW files. A threshold shift is the vacuum step of a blank, which is the same stack with a layer of HfO₂, less this stack's.", "check_against_measurements": "This method missed its check: for six elements, differences between mean shifts were 0.32 V off, where 0.25 was allowed and predicting no change gives 0.44. That supports a large change's direction, and not its size. The other quantities are unchecked. No measured shift was compared for Be. Measured with Sr alone, in other stacks: the most negative of five caps of unknown dose (Kirsch et al., Applied Physics Letters, 2008), whose shifts were 0.25 to 0.6 V in size (Sivasubramani et al., VLSI Symposium 2007).", "limits": "There is no silicon channel, gate metal or fixed charge, and the layer was put at the interface by hand. The potentials have no explicit long-range electrostatics. PET-MAD's energies favour large dipoles more than r²SCAN's do, so it probably exaggerates differences between layers. The slab's free faces can set its gap. The melt's height is fixed by an assumed volume for each oxide, which the added thickness mostly repeats.", "note": "This is one small glass. Its step scatters from glass to glass by 0.6 to 1.2 V, depending on the layer, so only the mean of many is a prediction. A state's shares are as the DFT code divides it among the atoms, and another division would give other shares.", "zero_of_the_shifts": "The blank only adds HfO₂ to HfO₂, which should shift nothing, yet its vacuum step lies 0.26 ± 0.05 V from that of the stack with no layer, for an unknown cause. So the zero of these shifts is unsure by about that much, and those from the blank were mostly more negative than the measured ones.", "threshold_shift_of_all_cells_V": {"mean": -0.321, "standard_error": 0.072, "cells": 128, "mean_from_the_stack_with_no_layer": -0.056}, "r2SCAN": {"vacuum_step_hafnia_less_silica_eV": -1.55, "slab_gap_eV": 4.283, "highest_filled_state_shares": {"Si": 0.0, "O": 0.94, "Hf": 0.04, "Be": 0.02, "Sr": 0.0}, "lowest_empty_state_shares": {"Si": 0.0, "O": 0.41, "Hf": 0.59, "Be": 0.0, "Sr": 0.0}, "threshold_shift_V": 0.145, "largest_force_left_eV_per_angstrom": 0.06, "dopants": {"Be": {"effective_coordination_number": 3.24, "oxygen_bond_angstrom": 1.571, "share_of_its_oxygens_on_Si": 0.53, "share_of_its_oxygens_on_Hf": 0.74}, "Sr": {"effective_coordination_number": 6.45, "oxygen_bond_angstrom": 2.636, "share_of_its_oxygens_on_Si": 0.46, "share_of_its_oxygens_on_Hf": 0.69}}, "Si_O_Si_bridges": 41, "oxygens_on_one_Si": 14, "O_O_bonds": 0}, "structure_from_the_learned_potentials": {"cell_angstrom": [10.5, 10.5, 28.0], "elements": "Si O Si O O Si Si O Si O O O O Si O Si O O O O Si O Si O O Si Si Si O O O O Si O O Si O O O Si O O O Si O Si O O O O O O O Si Si O O O O O O O Si Si Si O Si O O Si O O O Hf O O O Hf Hf O Hf O O O O O O O O O O Hf O O O Hf O O O Hf O O O O O Hf O O O Hf O Hf O Hf Hf O Hf O O O O O Hf Hf O Hf Hf O O O Hf O Hf Hf O O Hf O O O Hf O Hf Hf O Be O Be O O Be O Be Be Be O O Sr O Sr", "tags": "0000110001101111111110100001111010101101010011010100110011100000000011001221112122121221222111111121221122212212212212111222111122122112212221111111111111111111", "positions_angstrom": [[4.75, 7.036, 8.67], [2.42, 5.132, 5.924], [0.911, 1.338, 6.189], [9.968, 1.146, 5.42], [8.305, 0.9, 12.013], [7.199, 5.53, 9.321], [4.015, 5.354, 6.302], [6.361, 6.863, 8.88], [9.177, 10.267, 5.853], [10.302, 7.82, 10.036], [5.593, 0.87, 11.96], [8.077, 5.046, 8.023], [8.593, 7.512, 11.927], [4.215, 0.649, 11.096], [5.964, 4.688, 10.072], [10.156, 7.962, 11.68], [2.682, 4.68, 10.556], [8.398, 6.262, 14.2], [4.52, 0.996, 9.525], [2.15, 8.864, 9.255], [1.526, 4.738, 9.391], [4.184, 5.686, 7.911], [3.055, 8.432, 10.533], [8.884, 2.545, 8.135], [4.571, 6.675, 5.514], [6.017, 2.934, 6.277], [1.333, 4.062, 6.518], [6.963, 1.513, 11.397], [1.992, 7.881, 11.545], [6.692, 5.535, 12.612], [3.951, 9.581, 11.175], [9.097, 10.41, 7.493], [8.533, 2.848, 15.438], [2.568, 8.235, 5.533], [3.064, 1.477, 11.827], [8.727, 3.839, 7.162], [10.154, 9.566, 11.979], [7.042, 1.259, 9.787], [7.56, 3.459, 6.072], [8.318, 6.05, 12.565], [10.188, 4.301, 6.525], [6.859, 3.062, 11.864], [1.618, 2.688, 5.683], [0.97, 7.788, 8.886], [1.485, 6.269, 8.89], [9.806, 0.579, 11.494], [4.386, 8.223, 7.61], [0.379, 1.427, 12.31], [6.209, 0.022, 7.529], [9.859, 0.726, 9.905], [0.701, 8.116, 7.351], [10.209, 9.089, 5.333], [0.174, 4.21, 10.049], [2.872, 4.627, 12.154], [6.171, 10.5, 5.899], [0.667, 1.459, 7.789], [8.282, 5.479, 10.535], [4.475, 4.246, 12.356], [4.105, 7.269, 10.106], [5.818, 1.536, 5.438], [7.659, 10.104, 5.323], [1.819, 3.884, 8.04], [4.148, 8.184, 5.987], [5.887, 1.155, 8.639], [1.2, 8.951, 6.047], [4.926, 4.071, 5.885], [9.696, 1.158, 8.379], [5.078, 9.391, 5.398], [9.586, 4.947, 12.456], [5.958, 4.388, 11.661], [1.77, 10.483, 6.059], [5.759, 2.565, 7.848], [7.38, 7.736, 19.134], [4.28, 2.482, 22.252], [0.279, 9.486, 20.664], [7.442, 9.601, 17.003], [1.944, 8.038, 18.979], [3.61, 9.137, 18.886], [6.946, 7.732, 21.15], [0.391, 6.31, 15.644], [4.282, 5.981, 22.251], [3.136, 0.733, 22.674], [0.624, 2.683, 17.539], [5.579, 7.731, 22.622], [7.705, 0.786, 19.124], [0.282, 5.984, 20.664], [5.53, 9.485, 20.666], [7.268, 5.729, 16.912], [0.327, 4.232, 22.619], [8.056, 2.482, 20.861], [8.058, 5.983, 20.859], [6.626, 5.848, 14.982], [9.647, 7.536, 18.11], [5.156, 10.379, 14.907], [4.604, 7.511, 18.771], [3.204, 5.223, 16.692], [7.262, 3.793, 15.106], [2.323, 0.537, 19.073], [8.386, 4.232, 22.672], [8.357, 5.99, 18.598], [5.527, 2.484, 20.665], [3.138, 7.733, 22.673], [4.938, 4.61, 15.68], [9.673, 4.382, 18.698], [0.276, 2.481, 20.661], [9.531, 2.481, 22.249], [3.135, 4.233, 22.677], [0.778, 9.269, 16.538], [5.577, 4.231, 22.621], [9.534, 9.481, 22.252], [5.542, 2.015, 16.758], [9.531, 5.981, 22.249], [0.33, 0.733, 22.621], [6.181, 3.845, 17.263], [1.695, 4.233, 21.148], [2.808, 9.483, 20.862], [1.374, 0.526, 17.37], [5.53, 5.982, 20.664], [3.432, 9.788, 17.02], [0.328, 7.281, 13.058], [2.028, 4.06, 15.477], [8.388, 0.734, 22.676], [4.282, 9.483, 22.251], [6.945, 0.732, 21.151], [5.478, 7.42, 14.985], [8.513, 9.422, 18.604], [4.009, 8.686, 15.331], [7.091, 4.298, 19.056], [2.805, 2.483, 20.863], [2.809, 5.981, 20.862], [0.514, 5.194, 14.109], [5.578, 0.734, 22.623], [1.694, 0.732, 21.147], [0.971, 7.401, 17.244], [2.622, 8.59, 13.99], [8.057, 9.483, 20.868], [1.696, 7.732, 21.148], [8.193, 1.329, 14.946], [8.388, 7.73, 22.676], [0.329, 7.734, 22.62], [6.944, 4.232, 21.148], [4.57, 4.847, 18.219], [6.635, 0.549, 15.978], [9.208, 2.255, 18.8], [8.231, 2.7, 17.088], [0.987, 2.858, 15.871], [10.007, 0.443, 18.244], [9.595, 4.735, 10.888], [2.965, 7.12, 16.375], [2.389, 5.842, 13.154], [4.835, 6.085, 19.186], [1.896, 3.5, 12.819], [0.546, 4.202, 18.016], [1.712, 2.112, 12.153], [1.996, 7.462, 13.014], [1.604, 5.298, 17.964], [10.037, 3.409, 15.083], [3.861, 2.307, 14.558], [1.646, 1.408, 15.542], [0.611, 9.97, 14.219]]}, "structure_after_r2SCAN": {"cell_angstrom": [10.5, 10.5, 28.0], "elements": "Si O Si O O Si Si O Si O O O O Si O Si O O O O Si O Si O O Si Si Si O O O O Si O O Si O O O Si O O O Si O Si O O O O O O O Si Si O O O O O O O Si Si Si O Si O O Si O O O Hf O O O Hf Hf O Hf O O O O O O O O O O Hf O O O Hf O O O Hf O O O O O Hf O O O Hf O Hf O Hf Hf O Hf O O O O O Hf Hf O Hf Hf O O O Hf O Hf Hf O O Hf O O O Hf O Hf Hf O Be O Be O O Be O Be Be Be O O Sr O Sr", "tags": "0000110001101111111110100001111010101101010011010100110011100000000011001221112122121221222111111121221122212212212212111222111122122112212221111111111111111111", "positions_angstrom": [[4.75, 7.036, 8.67], [2.42, 5.132, 5.924], [0.911, 1.338, 6.189], [9.968, 1.146, 5.42], [8.284, 0.858, 11.998], [7.192, 5.527, 9.307], [4.015, 5.354, 6.302], [6.361, 6.863, 8.88], [9.177, 10.267, 5.853], [10.281, 7.806, 10.002], [5.567, 0.886, 11.945], [8.077, 5.046, 8.023], [8.568, 7.517, 11.88], [4.191, 0.658, 11.077], [5.961, 4.666, 10.04], [10.132, 7.944, 11.64], [2.702, 4.69, 10.521], [8.357, 6.295, 14.137], [4.514, 0.972, 9.507], [2.14, 8.876, 9.252], [1.53, 4.748, 9.378], [4.184, 5.686, 7.911], [3.044, 8.437, 10.526], [8.884, 2.545, 8.135], [4.571, 6.675, 5.514], [6.017, 2.934, 6.277], [1.333, 4.062, 6.518], [6.954, 1.498, 11.385], [1.978, 7.83, 11.5], [6.665, 5.526, 12.557], [3.894, 9.599, 11.204], [9.097, 10.41, 7.493], [8.533, 2.809, 15.31], [2.568, 8.235, 5.533], [3.046, 1.514, 11.788], [8.727, 3.839, 7.162], [10.15, 9.547, 11.934], [7.039, 1.257, 9.78], [7.56, 3.459, 6.072], [8.293, 6.049, 12.509], [10.188, 4.301, 6.525], [6.874, 3.052, 11.841], [1.618, 2.688, 5.683], [0.97, 7.788, 8.886], [1.501, 6.277, 8.878], [9.789, 0.562, 11.483], [4.386, 8.223, 7.61], [0.362, 1.407, 12.303], [6.209, 0.022, 7.529], [9.854, 0.736, 9.902], [0.701, 8.116, 7.351], [10.209, 9.089, 5.333], [0.179, 4.225, 10.037], [2.874, 4.622, 12.117], [6.171, 10.5, 5.899], [0.667, 1.459, 7.789], [8.273, 5.477, 10.523], [4.468, 4.197, 12.318], [4.123, 7.3, 10.106], [5.818, 1.536, 5.438], [7.659, 10.104, 5.323], [1.819, 3.884, 8.04], [4.148, 8.184, 5.987], [5.887, 1.155, 8.639], [1.2, 8.951, 6.047], [4.926, 4.071, 5.885], [9.696, 1.158, 8.379], [5.078, 9.391, 5.398], [9.554, 4.928, 12.429], [5.95, 4.36, 11.626], [1.77, 10.483, 6.059], [5.759, 2.565, 7.848], [7.372, 7.69, 19.009], [4.277, 2.434, 22.128], [0.276, 9.438, 20.54], [7.484, 9.555, 16.855], [1.953, 7.986, 18.876], [3.619, 9.104, 18.784], [6.942, 7.684, 21.025], [0.384, 6.228, 15.591], [4.279, 5.933, 22.127], [3.133, 0.685, 22.55], [0.627, 2.63, 17.42], [5.576, 7.683, 22.497], [7.675, 0.738, 18.992], [0.278, 5.936, 20.539], [5.527, 9.437, 20.541], [7.261, 5.667, 16.811], [0.324, 4.184, 22.494], [8.052, 2.434, 20.736], [8.055, 5.935, 20.734], [6.596, 5.819, 14.89], [9.643, 7.485, 18.017], [5.157, 10.336, 14.816], [4.597, 7.47, 18.658], [3.206, 5.18, 16.6], [7.277, 3.763, 14.963], [2.327, 0.499, 18.965], [8.383, 4.185, 22.547], [8.351, 5.943, 18.484], [5.524, 2.436, 20.541], [3.135, 7.685, 22.549], [4.934, 4.562, 15.575], [9.676, 4.335, 18.555], [0.273, 2.433, 20.537], [9.528, 2.433, 22.124], [3.132, 4.185, 22.552], [0.764, 9.223, 16.469], [5.574, 4.183, 22.497], [9.531, 9.434, 22.128], [5.557, 1.972, 16.63], [9.528, 5.933, 22.125], [0.326, 0.686, 22.496], [6.178, 3.8, 17.154], [1.692, 4.185, 21.024], [2.805, 9.435, 20.737], [1.368, 0.492, 17.275], [5.527, 5.934, 20.54], [3.42, 9.762, 16.926], [0.31, 7.247, 13.006], [2.037, 3.995, 15.4], [8.385, 0.686, 22.552], [4.279, 9.435, 22.126], [6.942, 0.685, 21.026], [5.442, 7.381, 14.894], [8.508, 9.375, 18.484], [3.988, 8.651, 15.244], [7.104, 4.229, 18.941], [2.802, 2.435, 20.739], [2.806, 5.934, 20.737], [0.517, 5.145, 14.037], [5.575, 0.686, 22.499], [1.691, 0.684, 21.022], [0.972, 7.358, 17.163], [2.576, 8.569, 13.937], [8.054, 9.435, 20.744], [1.693, 7.684, 21.023], [8.207, 1.285, 14.815], [8.384, 7.682, 22.551], [0.326, 7.686, 22.496], [6.941, 4.184, 21.023], [4.576, 4.806, 18.118], [6.651, 0.508, 15.854], [9.188, 2.219, 18.678], [8.23, 2.652, 16.955], [0.996, 2.799, 15.765], [9.996, 0.405, 18.148], [9.577, 4.714, 10.87], [2.952, 7.074, 16.28], [2.414, 5.835, 13.124], [4.837, 6.045, 19.07], [1.854, 3.515, 12.753], [0.551, 4.144, 17.894], [1.68, 2.115, 12.118], [1.972, 7.433, 12.969], [1.629, 5.222, 17.89], [10.046, 3.36, 14.981], [3.857, 2.254, 14.468], [1.65, 1.351, 15.434], [0.567, 9.932, 14.171]]}, "run_times": ["melt and quench of 2 cells with the learned potential PET-MAD, 64 runs (160 atoms): 2,404 to 5,234 s each on 4 vCPUs (AMD EPYC, Intel Xeon).", "r²SCAN relaxation, 128 runs (160 atoms): 104 to 851 s each on 16 vCPUs (AMD EPYC, Intel Xeon).", "HSE06 single point, 4 runs (160 atoms): 372 to 573 s each on 16 vCPUs (AMD EPYC, Intel Xeon)."]}